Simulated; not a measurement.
{"formula": "Ho5Ru19P12", "space_group": "P-62m", "property": "relaxed structure and formation energy", "method": {"name": "r²SCAN", "program": "our DFT code", "known_error": "On compounds of trivalent lanthanides with 4f in the core in our tests, it missed measured volumes by 1.5% and five formation enthalpies by 0.1 eV per atom on average. Its competing phases and elements may have used any of our builds. Put on one zero, their energies agreed within 0.13 meV per atom in nine of ten, but about one magnetic run in fifty ended in another state."}, "notes": ["A learned potential took the relaxation's first steps, and DFT finished it. No distortion of lower symmetry was looked for, except any that an order of spins or orbitals brings, so the crystal may be unstable against one.", "The hull is built from a list of measured and predicted phases of these elements, in the same method. Most of those were relaxed by a learned potential and then loosely by DFT, which in a few left the potential's cell as it was.", "The states at the Fermi level are averaged over about 0.1 eV.", "A label such as Ho1 counts that element's sites, in the structure's order.", "Our list of phases has no other structure of this formula, so none was compared.", "Ho is calculated as trivalent, with its 4f electrons held in the core, so their moment and levels are left out. Its PAW file is pslibrary's, regenerated with an added f projector that was set by agreement with VASP.", "Holding 4f in the core leaves false steps in formation energy from one lanthanide to the next. The energy above the hull mostly cancels these steps. A frozen 4f shell overstates the lanthanides' contraction."], "values": {"formation_energy_eV_per_atom": -0.947, "energy_above_hull_meV_per_atom": 0, "band_gap_eV": 0.0, "states_at_fermi_level_per_eV_per_atom": 0.41, "unenhanced_sommerfeld_coefficient_mJ_per_K2_per_mol_of_atoms": 0.98, "density_g_per_cm3": 9.79, "volume_Å3_per_atom": 14.69, "magnetic_order_without_4f_moments": "none", "dimensions_of_bonding": 3, "is_polar": false, "nearest_neighbours_Å": {"Ru–P": 2.26, "Ho–P": 2.96, "Ho–Ru": 3.02}, "neighbours": {"Ho1": "6 P at 2.96 Å and 9 Ru (6 at 3.11 and 3 at 3.12 Å) [HoP₆ trigonal prism]", "Ho2": "10 Ru at 3.02 to 3.34 Å and 6 P (4 at 3.02 and 2 at 3.07 Å) [HoP₆ trigonal prism; 2 more P at 3.73 Å]", "Ru1": "3 P at 2.29 Å and 6 Ho at 3.02 Å [RuP₃ trigonal plane]", "Ru2": "5 P (1 at 2.26 and 4 at 2.79 Å) and 8 Ru (2 at 2.82, 2 at 2.83 and 4 at 2.86 Å) [1 more P at 3.24 Å]", "Ru3": "4 P (2 at 2.29 and 2 at 2.32 Å), 6 Ru (4 at 2.81 and 2 at 2.83 Å) and 2 Ho at 3.08 Å [RuP₄ tetrahedron, angles 107 to 117°]", "Ru4": "4 P (1 at 2.35, 1 at 2.36 and 2 at 2.39 Å), 5 Ru (2 at 2.80, 2 at 2.81 and 1 at 2.82 Å) and 3 Ho (2 at 3.11 and 1 at 3.12 Å) [RuP₄ tetrahedron, angles 104 to 117°]", "Ru5": "4 P (1 at 2.28, 1 at 2.33 and 2 at 2.50 Å), 5 Ru (1 at 2.71, 2 at 2.80 and 2 at 2.86 Å) and 3 Ho (2 at 3.11 and 1 at 3.34 Å) [RuP₄ tetrahedron, angles 105 to 113°]", "P1": "7 Ru (1 at 2.26, 2 at 2.36 and 4 at 2.50 Å) and 2 Ho at 3.07 Å", "P2": "5 Ru (1 at 2.29, 2 at 2.32 and 2 at 2.35 Å) and 4 Ho at 3.02 Å", "P3": "7 Ru (5 at 2.28 to 2.39 and 2 at 2.79 Å) and 2 Ho at 2.96 Å"}, "shortest_distances_of_other_pairs_Å": {"Ho–Ho": 3.95}, "lowest_mixture_of_other_formulas": [{"formula": "Ho2Ru12P7", "space_group": "P-6", "share_of_atoms": 0.817, "formation_energy_eV_per_atom": -0.834, "structure_is_from": "Alexandria"}, {"formula": "HoP", "space_group": "Fm-3m", "share_of_atoms": 0.122, "formation_energy_eV_per_atom": -1.876, "structure_is_from": "the Materials Project"}, {"formula": "Ru", "share_of_atoms": 0.061}], "energy_above_that_mixture_meV_per_atom": -37}, "structure": {"cell": {"a": 12.425, "c": 3.954}, "sites": [["Ho", "2c", "1/3", "2/3", 0], ["Ho", "3g", 0.1835, 0, 0.5], ["Ru", "1a", 0, 0, 0], ["Ru", "3f", 0.5547, 0, 0], ["Ru", "3g", 0.7175, 0, 0.5], ["Ru", "6j", 0.1851, 0.808, 0], ["Ru", "6k", 0.1259, 0.4924, 0.5], ["P", "3f", 0.3729, 0, 0], ["P", "3f", 0.8154, 0, 0], ["P", "6k", 0.1716, 0.6942, 0.5]], "relaxed_in": "r²SCAN", "before_relaxation": {"source": "a calculated one from the Materials Project", "space_group": "P-62m", "cell": {"a": 12.426, "c": 3.961}, "sites": [["Ho", "2c", "1/3", "2/3", 0], ["Ho", "3g", 0.1832, 0, 0.5], ["Ru", "1a", 0, 0, 0], ["Ru", "3f", 0.5541, 0, 0], ["Ru", "3g", 0.7172, 0, 0.5], ["Ru", "6j", 0.1851, 0.8079, 0], ["Ru", "6k", 0.126, 0.4926, 0.5], ["P", "3f", 0.3723, 0, 0], ["P", "3f", 0.8152, 0, 0], ["P", "6k", 0.1718, 0.6945, 0.5]]}}, "notes_on_the_results": {"notes": ["Through its 6 P, Ho1 shares faces with 2 Ho, edges with 12 Ru, and corners with 18 Ru. Through its 6 P, Ho2 shares faces with 2 Ho, edges with 2 Ho and 10 Ru, and corners with 4 Ho (Ho–P–Ho 135°) and 14 Ru. Through its 3 to 5 P, each Ru shares edges with 2 to 6 Ho and 0 to 10 Ru, and corners with 0 to 8 Ho and 8 to 14 Ru (Ru–P–Ru 105 to 147°).", "The formation energy is relative to hcp Ho (taken without spin, though weak 5d moments would lower that metal by about 20 meV per atom in r²SCAN with 4f frozen), hcp Ru and black P (measured enthalpies usually start from red P or else from white P, which lies higher).", "The relaxed crystal is itself among the listed phases, one from the Materials Project, and the Materials Project or the COD lists a sample in its space group.", "No lower state came from starting with parallel or opposed spins."]}, "run_times": {"relaxation_and_ground_state": ["The learned potential PET-OMat, first guess at the structure, which DFT may not use (36 atoms): 8 s on 4 vCPUs (Intel Xeon).", "Our DFT code, r²SCAN single point, 2 runs (36 atoms): 53 s (81 k-points, light settings) and 56 s (24 k-points, spin-polarised) on 4 vCPUs.", "Our DFT code, r²SCAN single point, 8 runs: from 16 s (36 atoms, 90 k-points, light settings) to 1.9 min (72 atoms, 45 k-points, spin-polarised, light settings) on 16 vCPUs, summing to 6.7 min.", "Our DFT code, r²SCAN relaxation (36 atoms, 90 k-points, 5 steps): 59 s on 16 vCPUs (Intel Xeon).", "Our DFT code, r²SCAN single point with band energies (36 atoms, 160 k-points, bands at 76 k-points): 81 s on 16 vCPUs (AMD EPYC).", "Together these used 2.5 vCPU-hours."]}}